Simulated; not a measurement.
{"formula": "BaLa2FeS5", "space_group": "I4/mcm", "property": "a calculation that gave no result", "of": {"calculation": "the phonons' Boltzmann equation", "settings": {"functional": "r2SCAN", "temperature": 300, "grain": 100}}, "method": {"name": "the phonons' Boltzmann equation, for the crystal as relaxed in r²SCAN", "program": "dft"}, "notes": ["Those differ slightly, which adds to the error of any difference between the runs, and can by itself fail a check.", "The remaining notes are on the crystal's structure and ground state.", "r²SCAN can choose the wrong magnetic order, or give one to a crystal that really has none."], "caution": "Some of these results are doubtful; see the notes after them.", "structure": {"cell": {"a": 8.013, "c": 13.512}, "sites": [["Ba", "4a", 0, 0, 0.25], ["La", "8h", 0.1625, 0.6625, 0], ["Fe", "4b", 0, 0.5, 0.25], ["S", "4c", 0, 0, 0], ["S", "16l", 0.1487, 0.6487, 0.3624]], "relaxed_in": "r²SCAN", "starting_structure": "a calculated one from the Materials Project"}, "ground_state": {"method": "r²SCAN", "program": "dft", "energy_above_hull_meV_per_atom": 1, "magnetic_order": "antiferromagnetic"}, "notes_on_the_results": {"notes": ["The conductivity isn't settled, since the fitted force constants miss the cubic forces by 30.8%, where the limit is 25%. That is a failure of the fit, which in a magnet or a metal can come of the electrons changing their state as the atoms move.", "The remaining notes are on the crystal's structure and ground state.", "Calculated moments can open a gap as narrow as this crystal's in one that is really a metal, as r²SCAN's do in TaSe₂, though a real gap may also be wider."]}, "run_times": {"this_calculation": ["Drawing of randomly displaced supercells: 2 s on 4 vCPUs (Intel Xeon).", "r²SCAN single point, 12 runs (spin-polarised): from 11 s (144 atoms, 6 k-points) to 28 s (180 atoms, 12 k-points) on one H100 GPU, summing to 3.5 min.", "r²SCAN single point, 18 runs (spin-polarised): from 6.3 min (180 atoms, 2×2×2 k-mesh) to 16 min (180 atoms, 6 k-points) on 32 vCPUs, summing to 3.0 h.", "r²SCAN single point, 7 runs (spin-polarised): from 6.9 min to 17 min (both of those: 108 atoms, 12 k-points) on 16 vCPUs, summing to 67 min.", "r²SCAN single point (108 atoms, 18 k-points, spin-polarised): 2.8 h on 16 vCPUs (AMD EPYC).", "phono3py, harmonic phonons, after a fit of force constants to given forces (18 atoms, 490 q-points): 31 s on 16 vCPUs (Intel Xeon).", "Together these used 159 vCPU-hours and 3.5 min of an H100."]}}